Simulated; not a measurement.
{"formula": "K2U2ZrS6", "space_group": "C2/m", "property": "band gap", "method": {"name": "HSE06, without phonons or spin–orbit coupling", "program": "dft", "known_error": "We have no test on such magnets, and in our tests on four magnetic dioxides of actinides HSE06 missed the measured gap by 0.3 eV on average."}, "notes": ["The least direct gap is taken within one spin.", "HSE06 with spin–orbit coupling isn't set up here for magnets.", "Spin–orbit coupling, which is left out, splits a partly filled f shell, and may change this gap markedly.", "Coordinates of k are in the reciprocal axes of the conventional cell.", "The remaining notes are on the crystal's structure and ground state.", "A partly filled 5f shell has several states in r²SCAN, and a calculation can end in one that is up to 0.1 eV per atom above the lowest, with another gap and another ranking of the magnetic orders.", "The ground state's moments on uranium are the spins alone, without the orbital moments that spin–orbit coupling brings. The real moments on uranium, and their order, may be quite different, or they may vanish.", "r²SCAN puts the filled 5f levels of uranium too high and the empty ones too low, which can close a gap, and then makes its magnetic order unreliable.", "r²SCAN+rVV10 can give a metal moments that are too large, or that the real one lacks, and can choose the wrong order."], "caution": "The crystal's structure or ground state is in some doubt; see the notes after the results.", "values": {"band_gap_eV": 0.24, "gap_type": "indirect", "valence_top_at": "Γ", "conduction_bottom_at": "zone-boundary point k = (0, 1, 0)", "least_direct_gap_eV": 0.34, "least_direct_gap_at": "zone-boundary point k = (0, 1, 0)", "band_gap_with_spin_orbit_eV": null}, "structure": {"cell": {"a": 6.875, "b": 11.767, "c": 7.775, "beta": 107.18}, "sites": [["K", "4g", 0, 0.1696, 0], ["U", "4h", 0, 0.3343, 0.5], ["Zr", "2c", 0, 0, 0.5], ["S", "4i", 0.2448, 0, 0.2993], ["S", "8j", 0.2256, 0.1583, 0.7006]], "relaxed_in": "r²SCAN+rVV10", "starting_structure": "a calculated one from the Alexandria database"}, "ground_state": {"method": "r²SCAN+rVV10", "program": "dft", "energy_above_hull_meV_per_atom": 31, "band_gap_eV": 0.0, "band_gap_with_spin_orbit_eV": 0.0, "magnetic_order": "ferromagnetic", "kind_of_order_is_decided_in_this_method": false}, "notes_on_the_results": {"notes": ["Both edges belong to the majority spin.", "The remaining notes are on the crystal's structure and ground state.", "The magnetic order is undecided, since an order that lay near or below parallel spins in rougher runs has no final run on this structure.", "The ground state's bands, in r²SCAN+rVV10, touch or overlap only slightly, and that functional can close a real gap."]}, "run_times": {"this_property": ["HSE06 single point with band energies, 3 runs (11 atoms, 48 k-points, bands at 8 k-points, spin-polarised): 13 to 58 min each on 16 vCPUs, summing to 1.8 h.", "PBEsol+U single point, 2 runs (11 atoms, 12 k-points, spin-polarised): 27 to 93 s each on 4 vCPUs (Intel Xeon).", "PBEsol+U search for the lowest filling of the orbitals (11 atoms, 12 k-points, spin-polarised, light settings): 2.5 min on 4 vCPUs (Intel Xeon).", "Together these used 29 vCPU-hours."]}}